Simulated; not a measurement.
{"material": "amorphous Zr₃₉Hf₃₁La₃₀ oxide", "family": "amorphous high-κ oxides", "design": {"base": "Zr", "second": "La", "second_percent": 30, "third": "Hf", "third_percent": 31, "fourth": null, "fourth_percent": 0, "nitrogen": 0}, "nominal_atomic_percent": {"Hf": 10.88, "La": 10.53, "O": 64.91, "Zr": 13.68}, "method": "One cell of this glass, which learned potentials quenched from the melt and DFT then relaxed. One cell's values scatter about the glass's. Springs kept the hot anions from pairing. So fast a quench leaves more disorder than a real glass has, and the composition may really crystallise or unmix. VASP then calculated the cells in r²SCAN+rVV10 at one k-point, without spin. A cell counts as relaxed if no force is over 0.15 eV/Å. A learned potential proposes how the ions follow a strain or a field, and directions in which it slides are pinned. That can leave one cell's modulus a fifth too high. The moduli are Voigt's averages, an upper bound. Neighbours are counted within 1.32 times the cation's usual distance to its three nearest anions, and their means are over the cations. The mean bond length averages each kind of bond's median. The formation energy is from the elements' crystals and molecules, whose runs had their own cutoff and k-meshes, with no correction. The electrons' responses are plain r²SCAN's. The spectrum is of independent electrons on a finer mesh, with the empty bands raised by HSE06's shift. Tauc's line is fitted where α is 30,000 to 200,000 per cm, and no gap is given where it ends well below the cells' lowest transitions. The index is at 633 nm, from ε∞ in a finite field, with that spectrum's dispersion.", "check_against_measurements": {"summary": "Against measurements on dense films and bulk glasses of oxides and oxynitrides, this method's mean error, and its root-mean-square error in a change, were: density 1% low and 5% (45 cases); Young's modulus 18% low and 21% (29 cases); index 1% high and 3% (34 cases); dielectric constant κ 3% low and 37% (76 cases); Tauc gap 13% low and 23% (31 cases, and 1 with no value). Over amorphous materials of all sorts, they were 1% high and 2% for 50 bond lengths, and 1% high and 13% for 53 coordination numbers. No formation energy or thermal conductivity was compared.", "properties": {"density": {"bar": "met", "least_change_taken_as_resolved": "12%"}, "Young's modulus": {"bar": "missed, with an error in a change of 21% (23% among films), against a bar of 11% and 64% for predicting no change", "least_change_taken_as_resolved": "26%"}, "refractive index": {"bar": "missed, with an error in a change of 4.1% among films, against a bar of 3.5% and 19% for predicting no change", "least_change_taken_as_resolved": "7%"}, "dielectric constant κ": {"bar": "missed, with an error in a change of 37% (45% among films), against a bar of 15% and 90% for predicting no change", "least_change_taken_as_resolved": "57%"}, "Tauc gap": {"bar": "missed, with an error in a change of 23%, against a bar of 9% and 39% for predicting no change", "least_change_taken_as_resolved": "26%"}, "mean bond length": {"bar": "missed, with an error in a change of 2.7% among films, against a bar of 2% and 22% for predicting no change", "least_change_taken_as_resolved": "4%"}, "mean coordination number": {"bar": "missed, with an error in a change of 13% (15% among films), against a bar of 10% and 69% for predicting no change", "least_change_taken_as_resolved": "17%"}}}, "known_limit": "In the comparison with measurements, five of nine films with much La or Zr had a calculated κ of 1.6 to 1.8 times the measured one, though two of LaLuO₃ had a third too little. So a rise in κ that comes from adding either may not be real.", "atoms_in_the_cell": {"Hf": 10, "La": 12, "O": 66, "Zr": 14}, "density_g_per_cm3": 7.004, "youngs_modulus_gpa": 141.965, "mean_coordination": 6.833, "mean_bond_length_angstrom": 2.264, "formation_energy_ev_per_atom": -3.75, "static_dielectric_constant": 27.913, "refractive_index": 2.14, "tauc_gap_ev": 5.192, "bulk_modulus_gpa": 130.178, "shear_modulus_gpa": 53.847, "electronic_dielectric_constant": 4.438, "hse06_gap_between_levels_at_gamma_ev": 4.92, "failures": [], "structure_from_the_learned_potential": {"cubic_cell_side_angstrom": 11.141, "positions_angstrom": {"Hf": [[8.09, 3.017, 0.899], [1.964, 10.092, 10.726], [10.093, 10.902, 9.048], [1.677, 8.729, 2.273], [7.513, 7.506, 7.005], [5.608, 10.022, 5.062], [7.78, 8.547, 10.725], [8.077, 8.513, 3.594], [7.422, 3.448, 7.022], [10.63, 3.157, 6.961]], "La": [[5.148, 9.722, 1.523], [3.547, 6.947, 10.657], [9.754, 10.922, 2.019], [8.913, 5.095, 9.398], [2.766, 8.843, 7.154], [4.46, 1.535, 6.9], [0.71, 2.807, 0.014], [4.68, 3.152, 10.553], [10.476, 6.24, 1.26], [2.572, 1.049, 3.065], [10.749, 6.65, 5.163], [6.476, 1.85, 3.609]], "O": [[10.115, 0.53, 4.501], [2.487, 2.717, 9.585], [0.303, 1.629, 2.12], [6.418, 0.91, 5.802], [0.412, 9.927, 1.13], [7.385, 9.257, 5.92], [9.518, 9.097, 9.867], [8.33, 6.679, 2.538], [9.923, 9.004, 4.122], [3.904, 8.785, 5.084], [0.74, 9.593, 8.923], [5.893, 7.657, 0.415], [0.735, 8.35, 6.163], [0.707, 4.859, 6.388], [10.862, 1.406, 8.009], [10.025, 10.266, 6.907], [8.843, 2.109, 6.263], [7.815, 2.826, 8.964], [8.757, 1.997, 2.552], [10.649, 6.485, 10.16], [4.439, 7.607, 8.436], [5.404, 0.913, 9.048], [1.488, 10.148, 3.711], [4.834, 0.087, 3.566], [1.788, 11.104, 6.478], [0.794, 0.618, 10.19], [1.346, 3.743, 3.301], [1.734, 8.139, 0.212], [6.555, 10.246, 10.597], [3.804, 5.035, 9.249], [5.423, 3.534, 7.548], [7.227, 4.057, 2.329], [3.203, 5.464, 3.968], [2.228, 2.803, 7.123], [9.142, 4.503, 6.973], [5.949, 6.002, 3.22], [0.096, 3.952, 8.828], [4.539, 5.169, 0.94], [8.242, 6.644, 11.109], [4.893, 10.203, 7.02], [0.478, 2.528, 5.294], [5.995, 8.613, 3.583], [2.947, 10.639, 1.325], [6.545, 1.767, 0.517], [1.637, 6.746, 8.49], [7.605, 10.749, 3.924], [3.199, 2.749, 1.368], [3.576, 7.92, 2.366], [3.684, 2.519, 4.707], [9.176, 0.817, 10.723], [8.124, 9.173, 1.573], [8.304, 6.891, 5.1], [8.19, 0.081, 8.222], [3.254, 5.206, 6.614], [3.976, 9.288, 10.526], [3.044, 10.855, 8.892], [7.017, 5.604, 7.846], [5.656, 6.823, 5.972], [1.575, 5.107, 0.707], [0.647, 7.186, 2.967], [6.922, 4.41, 10.947], [9.446, 7.188, 7.594], [6.943, 8.454, 8.747], [6.863, 3.734, 5.072], [9.698, 4.533, 3.825], [9.783, 3.997, 0.407]], "Zr": [[5.233, 9.797, 9.022], [4.503, 7.087, 4.119], [7.304, 0.999, 9.761], [2.867, 4.612, 2.081], [11.0, 7.763, 8.757], [8.495, 0.087, 5.928], [7.738, 5.212, 4.022], [4.941, 5.706, 7.587], [0.271, 10.231, 5.365], [10.552, 2.642, 3.613], [2.276, 3.892, 5.206], [6.599, 5.915, 1.177], [1.962, 4.678, 8.263], [1.713, 1.115, 8.323]]}}, "structure_relaxed_by_dft": {"cubic_cell_side_angstrom": 11.11, "positions_angstrom": {"Hf": [[8.103, 2.986, 0.864], [1.931, 10.039, 10.71], [10.056, 10.894, 9.044], [1.695, 8.717, 2.283], [7.47, 7.489, 6.978], [5.583, 10.007, 5.045], [7.75, 8.522, 10.678], [8.044, 8.483, 3.576], [7.397, 3.432, 7.007], [10.609, 3.139, 6.936]], "La": [[5.149, 9.688, 1.52], [3.534, 6.916, 10.657], [9.725, 10.886, 2.067], [8.907, 5.083, 9.352], [2.771, 8.797, 7.13], [4.422, 1.527, 6.871], [0.728, 2.799, 0.032], [4.681, 3.138, 10.506], [10.511, 6.281, 1.194], [2.563, 1.045, 3.069], [10.692, 6.623, 5.129], [6.448, 1.861, 3.572]], "O": [[10.092, 0.533, 4.515], [2.499, 2.685, 9.559], [0.313, 1.609, 2.112], [6.403, 0.913, 5.787], [0.381, 9.869, 1.124], [7.351, 9.235, 5.887], [9.489, 9.074, 9.816], [8.325, 6.663, 2.519], [9.885, 8.988, 4.121], [3.873, 8.768, 5.054], [0.746, 9.6, 8.897], [5.888, 7.629, 0.391], [0.687, 8.311, 6.225], [0.701, 4.857, 6.371], [10.84, 1.388, 7.978], [9.977, 10.221, 6.916], [8.827, 2.097, 6.259], [7.792, 2.814, 8.948], [8.742, 1.997, 2.555], [10.632, 6.488, 10.06], [4.437, 7.607, 8.432], [5.373, 0.94, 9.031], [1.455, 10.121, 3.717], [4.817, 0.088, 3.539], [1.795, 11.08, 6.453], [0.79, 0.617, 10.175], [1.343, 3.734, 3.27], [1.692, 8.086, 0.233], [6.515, 10.221, 10.567], [3.789, 5.024, 9.229], [5.395, 3.524, 7.545], [7.241, 4.042, 2.311], [3.208, 5.434, 3.955], [2.202, 2.803, 7.106], [9.118, 4.487, 6.947], [5.943, 5.98, 3.207], [0.087, 3.932, 8.806], [4.556, 5.147, 0.938], [8.245, 6.639, 11.067], [4.881, 10.181, 6.995], [0.494, 2.52, 5.269], [5.977, 8.587, 3.575], [2.903, 10.559, 1.363], [6.507, 1.758, 0.548], [1.658, 6.747, 8.468], [7.579, 10.722, 3.9], [3.211, 2.723, 1.369], [3.576, 7.868, 2.34], [3.675, 2.503, 4.704], [9.146, 0.871, 10.725], [8.074, 9.168, 1.559], [8.259, 6.877, 5.076], [8.155, 0.088, 8.214], [3.244, 5.203, 6.589], [3.933, 9.264, 10.526], [3.057, 10.801, 8.857], [6.995, 5.583, 7.809], [5.624, 6.818, 5.959], [1.611, 5.101, 0.677], [0.658, 7.169, 2.979], [6.948, 4.385, 10.913], [9.39, 7.162, 7.549], [6.923, 8.444, 8.718], [6.836, 3.716, 5.058], [9.692, 4.533, 3.847], [9.792, 4.002, 0.432]], "Zr": [[5.183, 9.766, 9.007], [4.5, 7.058, 4.106], [7.266, 0.991, 9.748], [2.885, 4.59, 2.074], [10.965, 7.78, 8.652], [8.464, 0.085, 5.911], [7.72, 5.19, 4.003], [4.922, 5.677, 7.579], [0.263, 10.199, 5.38], [10.529, 2.65, 3.594], [2.271, 3.89, 5.189], [6.609, 5.887, 1.165], [1.94, 4.692, 8.247], [1.718, 1.1, 8.313]]}}, "run_times": ["melt and quench on the learned potential PET-MAD-S 1.6 (with VASP's single points, to correct its pressure), 6 runs (97 to 102 atoms): 5,478 to 17,186 s each on 4 vCPUs (AMD EPYC, Intel Xeon).", "r²SCAN+rVV10 relaxation in VASP, 6 runs (97 to 102 atoms): 430 to 1,574 s each on 16 vCPUs (AMD EPYC, Intel Xeon).", "r²SCAN response to a field in VASP, 4 runs (97 to 102 atoms): 2,473 to 4,144 s each on 16 vCPUs (AMD EPYC).", "r²SCAN+rVV10 force constants in VASP, 4 runs (97 to 102 atoms): 891 to 1,484 s each on 16 vCPUs (AMD EPYC, Intel Xeon).", "r²SCAN+rVV10 elastic constants in VASP, 6 runs (97 to 102 atoms): 1,375 to 2,699 s each on 16 vCPUs (AMD EPYC, Intel Xeon).", "HSE06 levels in VASP, 4 runs (97 to 102 atoms): 294 to 452 s each on 16 vCPUs (AMD EPYC, Intel Xeon).", "r²SCAN optical spectrum in VASP, 4 runs (97 to 102 atoms): 981 to 1,439 s each on 16 vCPUs (AMD EPYC)."]}